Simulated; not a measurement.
{"formula": "Na2Mo3Te3O16", "space_group": "C2", "property": "electronic permittivity and Born charges", "method": {"name": "HSE06 perturbation theory, with the ions held, on the structure from r²SCAN", "program": "dft", "known_error": "In our tests of HSE06 on 19 crystals without moments, the electronic permittivity was typically 2% from the measured one, and at worst 35% too low."}, "notes": ["The indices and the reflectance, at normal incidence, hold well below the gap and above the vibrations, and the polarisability is by Clausius and Mossotti's relation. A single permittivity is a mean over directions, and the single index and the reflectance follow from the mean electronic permittivity. The principal indices are listed lowest first, and the birefringence is their spread.", "Tensors have x along a and y in the plane of a and b, and a Born tensor is that of the atom at its site's listed position, with a row for each direction of the field. An element's sites are numbered in the structure's order.", "The structure's stability wasn't tested in HSE06.", "The values leave out spin–orbit coupling.", "The remaining notes are on the crystal's structure and ground state.", "The gap in r²SCAN is typically 20 to 30% too narrow, by our tests."], "structure": {"cell": {"a": 10.382, "b": 11.29, "c": 7.301, "beta": 127.9}, "sites": [["Na", "2a", 0, 0, 0], ["Na", "2b", 0, 0.3991, 0.5], ["Mo", "2a", 0, 0.4961, 0], ["Mo", "4c", 0.227, 0.6572, 0.4795], ["Te", "2b", 0, 0.9078, 0.5], ["Te", "4c", 0.2194, 0.7454, 1.0005], ["O", "4c", 0.0274, 0.6504, 0.8388], ["O", "4c", 0.0529, 0.4028, 0.8673], ["O", "4c", 0.0629, 0.1595, 0.3244], ["O", "4c", 0.0977, 0.8863, 0.8427], ["O", "4c", 0.1622, 0.794, 0.5693], ["O", "4c", 0.1871, 0.5541, 0.6126], ["O", "4c", 0.2153, 0.5432, 0.2643], ["O", "4c", 0.2416, 0.7848, 0.2656]], "relaxed_in": "r²SCAN", "starting_structure": "a measured one from the Crystallography Open Database"}, "values": {"electronic_permittivity": 3.94, "refractive_index": 1.98, "principal_refractive_indices": [1.925, 1.996, 2.031], "birefringence": 0.106, "reflectance_below_the_gap": 0.109, "electronic_polarisability_Å3_per_formula_unit": 39.9, "electronic_permittivity_tensor": [[3.99, 0, -0.02], [0, 3.71, 0], [-0.02, 0, 4.13]], "born_charges_e": [{"site": "Na1", "mean": 1.25, "tensor": [[1.01, 0, 0.02], [0, 1.34, 0], [-0.07, 0, 1.42]]}, {"site": "Na2", "mean": 1.32, "tensor": [[1.35, 0, -0.15], [0, 1.36, 0], [-0.06, 0, 1.26]]}, {"site": "Mo1", "mean": 5.47, "tensor": [[5.11, 0, -0.82], [0, 5.34, 0], [1.23, 0, 5.94]]}, {"site": "Mo2", "mean": 5.52, "tensor": [[5.85, -0.3, -0.35], [-0.95, 5.04, 0.6], [-1.01, 0.45, 5.68]]}, {"site": "Te1", "mean": 4.96, "tensor": [[4.78, 0, 0.64], [0, 4.27, 0], [-0.36, 0, 5.82]]}, {"site": "Te2", "mean": 3.87, "tensor": [[4.03, 1.4, 0.15], [1.34, 3.39, 0.26], [0.2, -0.58, 4.17]]}, {"site": "O1", "mean": -2.12, "tensor": [[-2.45, -1.03, -0.8], [-1.44, -1.89, -0.36], [-0.69, 0.04, -2.02]]}, {"site": "O2", "mean": -1.93, "tensor": [[-2.37, 1.56, 0.53], [1.66, -2.14, -0.52], [0.27, -0.34, -1.26]]}, {"site": "O3", "mean": -1.77, "tensor": [[-2.36, -0.02, -1.33], [-0.08, -0.89, 0.17], [-1.43, 0.15, -2.07]]}, {"site": "O4", "mean": -1.95, "tensor": [[-1.06, -0.3, 0.37], [0.18, -1.8, 0.45], [0.01, 1.41, -2.99]]}, {"site": "O5", "mean": -2.3, "tensor": [[-2.75, 2.27, 0.49], [1.46, -2.7, -0.34], [0.72, -0.43, -1.46]]}, {"site": "O6", "mean": -1.43, "tensor": [[-1.43, -0.66, 0.56], [-0.42, -1.55, 0.37], [0.86, 0.72, -1.32]]}, {"site": "O7", "mean": -2.42, "tensor": [[-1.74, 0.41, -0.43], [0.41, -2.22, -1.17], [-0.64, -1.16, -3.3]]}, {"site": "O8", "mean": -1.96, "tensor": [[-1.84, -0.52, 0.96], [-0.46, -1.39, 0.29], [1.33, 0.21, -2.65]]}]}, "ground_state": {"method": "r²SCAN", "program": "dft", "energy_above_hull_meV_per_atom": 9, "magnetic_order": "none"}, "run_times": {"this_property": ["HSE06 single point (24 atoms, 16 k-points): 39 s on 16 vCPUs (Intel Xeon).", "HSE06 DFPT permittivity and Born charges with their ground state (24 atoms, 16 k-points, further k-points of its own for the field's response): 4.5 min on 16 vCPUs (Intel Xeon).", "Together these used 82 vCPU-minutes."]}}